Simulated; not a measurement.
{"series": "Non-metal atoms through monolayer h-BN with a 21.8° tilt boundary of pentagons and heptagons, with B–B bonds", "what_changes": "the atom", "about": "These values are gathered from the members' own records, and the series may have further members that aren't given here. A pair of members is compared in the methods that have both. The methods disagree on it if two put it in opposite orders, each by more than any stated margin, and it's otherwise too close to tell if one is within that margin. Signs are counted likewise. A percentage is null where the mean size is within the margin. Agreement between methods doesn't show that they're right.", "quantities": [{"quantity": "the barrier for one neutral atom to pass through, from where it lands on the upper face (0 where it falls into the opening; a low one can hide a deep trap, as it leaves out the energy to get away), in eV", "methods_and_checks": ["Plane-wave PAW DFT in VASP 6.6.1, on a neutral, free-standing sheet. r²SCAN+rVV10 (in TaS₂ and NbS₂, rev-vdW-DF2) relaxed the minima and paths, which the learned potential PET-MAD-S 1.6 proposed, and the other functionals are single points at its structures. Energies are static, with no zero-point terms. This kind missed its only measured barrier: r²SCAN+rVV10 gives 4.2 eV for H through flat graphene, four times the 1.0 eV that one lab infers for it (Sun et al., arXiv:1912.09220), perhaps of another process. H's binding to graphene is within 3% of a value inferred from its lifetime on graphite, and Si's bond in graphene's vacancy within 4% of its imaged length. Six of seven observed sites or moments are right. The exception is H on h-BN, which is seen on B in a thin film, and here rests unbonded. Nothing is checked for the chalcogenides, or for a barrier at a defect. The search can miss a lower path or minimum. Two random cases that were searched again, harder and from another seed, gave the same within 1 meV, which is too few to say how often. The cell's size is still untested for atoms. The other functionals are at the main one's lattice constant, so part of their spread is strain. In graphene and h-BN, RPBE gains about 0.8 eV for each Å by which the sheet's bonds lengthen in all, which can be most of a low barrier, and rev-vdW-DF2 a third of that. "], "members": [{"member": "H", "note": "In r²SCAN+rVV10 the top lies 0.1 eV over the free atom, so a landed atom leaves the sheet more easily than it passes, unless leaving has as high a barrier, which wasn't calculated.", "r²SCAN+rVV10": 1.66, "HSE06+D3(BJ)": 1.69, "rev-vdW-DF2": 1.6, "RPBE+D3(0)": 1.64}, {"member": "B", "note": "In r²SCAN+rVV10 no hump of the path rises 0.02 eV over its highest minimum, so that minimum is given as its top. In r²SCAN+rVV10 the top lies 2.1 eV under the free atom, so the barrier and any rate are only those of moving between two bound sites, and not of getting free. In r²SCAN+rVV10 the opening holds the atom 2.2 eV more tightly than the perfect sheet's face does, so getting away costs more than passing. The guest is one of the sheet's own elements, so it can fill an empty site, or change places with one of the sheet's atoms. Only its own passage was searched, and such an exchange may be far easier, so no rate is given.", "r²SCAN+rVV10": 0.73, "HSE06+D3(BJ)": 0.69, "rev-vdW-DF2": 0.75, "RPBE+D3(0)": 0.79}, {"member": "C", "note": "In r²SCAN+rVV10 the top lies 1.6 eV under the free atom, so the barrier and any rate are only those of moving between two bound sites, and not of getting free. In r²SCAN+rVV10 the opening holds the atom 2.9 eV more tightly than the perfect sheet's face does, so getting away costs more than passing. 2 of the proposed minima didn't relax in DFT, and could be lower.", "r²SCAN+rVV10": 2.38, "HSE06+D3(BJ)": 2.26, "rev-vdW-DF2": 2.31, "RPBE+D3(0)": 2.42}, {"member": "N", "note": "In r²SCAN+rVV10 the top lies 1.5 eV under the free atom, so the barrier and any rate are only those of moving between two bound sites, and not of getting free. In r²SCAN+rVV10 the opening holds the atom 4.3 eV more tightly than the perfect sheet's face does, so getting away costs more than passing. The guest is one of the sheet's own elements, so it can fill an empty site, or change places with one of the sheet's atoms. Only its own passage was searched, and such an exchange may be far easier, so no rate is given.", "r²SCAN+rVV10": 2.98, "HSE06+D3(BJ)": 3.0, "rev-vdW-DF2": 2.83, "RPBE+D3(0)": 2.95}, {"member": "O", "note": "In r²SCAN+rVV10 the top lies 4.8 eV under the free atom, so the barrier and any rate are only those of moving between two bound sites, and not of getting free. In r²SCAN+rVV10 the opening holds the atom 5.5 eV more tightly than the perfect sheet's face does, so getting away costs more than passing.", "r²SCAN+rVV10": 2.24, "HSE06+D3(BJ)": 2.21, "rev-vdW-DF2": 2.19, "RPBE+D3(0)": 2.29}, {"member": "F", "r²SCAN+rVV10": 3.33, "HSE06+D3(BJ)": 3.4, "rev-vdW-DF2": 3.32, "RPBE+D3(0)": 3.49}, {"member": "Si", "note": "In r²SCAN+rVV10 the top lies 0.7 eV over the free atom, so a landed atom leaves the sheet more easily than it passes, unless leaving has as high a barrier, which wasn't calculated.", "r²SCAN+rVV10": 2.16, "HSE06+D3(BJ)": 2.29, "rev-vdW-DF2": 2.11, "RPBE+D3(0)": 2.07}, {"member": "P", "note": "In r²SCAN+rVV10 the top lies 1.7 eV over the free atom, so a landed atom leaves the sheet more easily than it passes, unless leaving has as high a barrier, which wasn't calculated.", "r²SCAN+rVV10": 3.67, "HSE06+D3(BJ)": 3.74, "rev-vdW-DF2": 3.44, "RPBE+D3(0)": 3.38}, {"member": "S", "note": "In r²SCAN+rVV10 the top lies 1.3 eV over the free atom, so a landed atom leaves the sheet more easily than it passes, unless leaving has as high a barrier, which wasn't calculated. 1 of the proposed minima didn't relax in DFT, and could be lower.", "r²SCAN+rVV10": 4.8, "HSE06+D3(BJ)": 4.87, "rev-vdW-DF2": 4.67, "RPBE+D3(0)": 4.61}, {"member": "Cl", "note": "In r²SCAN+rVV10 the top lies 5.5 eV over the free atom, so a landed atom leaves the sheet more easily than it passes, unless leaving has as high a barrier, which wasn't calculated.", "r²SCAN+rVV10": 7.26, "HSE06+D3(BJ)": 7.3, "rev-vdW-DF2": 7.04, "RPBE+D3(0)": 7.02}, {"member": "Se", "note": "In r²SCAN+rVV10 the top lies 3.1 eV over the free atom, so a landed atom leaves the sheet more easily than it passes, unless leaving has as high a barrier, which wasn't calculated.", "r²SCAN+rVV10": 5.59, "HSE06+D3(BJ)": 5.64, "rev-vdW-DF2": 5.44, "RPBE+D3(0)": 5.4}, {"member": "Br", "note": "In r²SCAN+rVV10 the top lies 6.3 eV over the free atom, so a landed atom leaves the sheet more easily than it passes, unless leaving has as high a barrier, which wasn't calculated. 1 of the proposed minima didn't relax in DFT, and could be lower.", "r²SCAN+rVV10": 7.64, "HSE06+D3(BJ)": 7.77, "rev-vdW-DF2": 7.44, "RPBE+D3(0)": 7.35}], "agreement": {"margin": 0.1, "all methods": {"on_each_member's_sign": {"agree": 12, "disagree": 0}, "on_each_pair's_order": {"agree": 62, "disagree": 1, "too_close_to_tell": 3}}, "HSE06+D3(BJ) against r²SCAN+rVV10": {"on_each_member's_sign": {"agree": 12, "disagree": 0}, "on_each_pair's_order": {"agree": 63, "disagree": 0, "too_close_to_tell": 3}, "mean_difference": 0.035, "mean_absolute_difference_as_percent_of_the_mean_size": 1.8, "mean_absolute_difference_in_changes_between_members_as_percent_of_their_mean_size": 3.2}, "rev-vdW-DF2 against r²SCAN+rVV10": {"on_each_member's_sign": {"agree": 12, "disagree": 0}, "on_each_pair's_order": {"agree": 65, "disagree": 0, "too_close_to_tell": 1}, "mean_difference": -0.108, "mean_absolute_difference_as_percent_of_the_mean_size": 3.0, "mean_absolute_difference_in_changes_between_members_as_percent_of_their_mean_size": 3.9}, "RPBE+D3(0) against r²SCAN+rVV10": {"on_each_member's_sign": {"agree": 12, "disagree": 0}, "on_each_pair's_order": {"agree": 64, "disagree": 1, "too_close_to_tell": 1}, "mean_difference": -0.0858, "mean_absolute_difference_as_percent_of_the_mean_size": 3.7, "mean_absolute_difference_in_changes_between_members_as_percent_of_their_mean_size": 7.1}}}, {"quantity": "the atom's binding energy in the deepest minimum that was found at the opening with the sheet's atoms in their places, from the free atom (positive where it binds), in eV", "methods_and_checks": ["Plane-wave PAW DFT in VASP 6.6.1, on a neutral, free-standing sheet. r²SCAN+rVV10 (in TaS₂ and NbS₂, rev-vdW-DF2) relaxed the minima and paths, which the learned potential PET-MAD-S 1.6 proposed, and the other functionals are single points at its structures. Energies are static, with no zero-point terms. This kind missed its only measured barrier: r²SCAN+rVV10 gives 4.2 eV for H through flat graphene, four times the 1.0 eV that one lab infers for it (Sun et al., arXiv:1912.09220), perhaps of another process. H's binding to graphene is within 3% of a value inferred from its lifetime on graphite, and Si's bond in graphene's vacancy within 4% of its imaged length. Six of seven observed sites or moments are right. The exception is H on h-BN, which is seen on B in a thin film, and here rests unbonded. Nothing is checked for the chalcogenides, or for a barrier at a defect. The search can miss a lower path or minimum. Two random cases that were searched again, harder and from another seed, gave the same within 1 meV, which is too few to say how often. The cell's size is still untested for atoms. The other functionals are at the main one's lattice constant, so part of their spread is strain. In graphene and h-BN, RPBE gains about 0.8 eV for each Å by which the sheet's bonds lengthen in all, which can be most of a low barrier, and rev-vdW-DF2 a third of that. "], "members": [{"member": "H", "r²SCAN+rVV10": 1.52, "HSE06+D3(BJ)": 1.41, "rev-vdW-DF2": 1.55, "RPBE+D3(0)": 1.45}, {"member": "B", "r²SCAN+rVV10": 2.88, "HSE06+D3(BJ)": 2.8, "rev-vdW-DF2": 2.8, "RPBE+D3(0)": 2.74}, {"member": "C", "note": "2 of the proposed minima didn't relax in DFT, and could be lower.", "r²SCAN+rVV10": 3.96, "HSE06+D3(BJ)": 3.91, "rev-vdW-DF2": 4.14, "RPBE+D3(0)": 4.03}, {"member": "N", "r²SCAN+rVV10": 4.52, "HSE06+D3(BJ)": 4.45, "rev-vdW-DF2": 4.66, "RPBE+D3(0)": 4.54}, {"member": "O", "r²SCAN+rVV10": 7.01, "HSE06+D3(BJ)": 6.81, "rev-vdW-DF2": 7.14, "RPBE+D3(0)": 6.75}, {"member": "F", "r²SCAN+rVV10": 3.38, "HSE06+D3(BJ)": 3.11, "rev-vdW-DF2": 3.51, "RPBE+D3(0)": 3.23}, {"member": "Si", "r²SCAN+rVV10": 1.46, "HSE06+D3(BJ)": 1.45, "rev-vdW-DF2": 1.61, "RPBE+D3(0)": 1.58}, {"member": "P", "r²SCAN+rVV10": 1.98, "HSE06+D3(BJ)": 1.92, "rev-vdW-DF2": 2.05, "RPBE+D3(0)": 2.0}, {"member": "S", "note": "1 of the proposed minima didn't relax in DFT, and could be lower.", "r²SCAN+rVV10": 3.54, "HSE06+D3(BJ)": 3.49, "rev-vdW-DF2": 3.6, "RPBE+D3(0)": 3.51}, {"member": "Cl", "r²SCAN+rVV10": 1.78, "HSE06+D3(BJ)": 1.65, "rev-vdW-DF2": 1.78, "RPBE+D3(0)": 1.68}, {"member": "Se", "r²SCAN+rVV10": 2.52, "HSE06+D3(BJ)": 2.45, "rev-vdW-DF2": 2.58, "RPBE+D3(0)": 2.47}, {"member": "Br", "note": "1 of the proposed minima didn't relax in DFT, and could be lower.", "r²SCAN+rVV10": 1.33, "HSE06+D3(BJ)": 1.2, "rev-vdW-DF2": 1.32, "RPBE+D3(0)": 1.22}], "agreement": {"margin": 0.1, "all methods": {"on_each_member's_sign": {"agree": 12, "disagree": 0}, "on_each_pair's_order": {"agree": 63, "disagree": 0, "too_close_to_tell": 3}}, "HSE06+D3(BJ) against r²SCAN+rVV10": {"on_each_member's_sign": {"agree": 12, "disagree": 0}, "on_each_pair's_order": {"agree": 65, "disagree": 0, "too_close_to_tell": 1}, "mean_difference": -0.102, "mean_absolute_difference_as_percent_of_the_mean_size": 3.4, "mean_absolute_difference_in_changes_between_members_as_percent_of_their_mean_size": 4.4}, "rev-vdW-DF2 against r²SCAN+rVV10": {"on_each_member's_sign": {"agree": 12, "disagree": 0}, "on_each_pair's_order": {"agree": 64, "disagree": 0, "too_close_to_tell": 2}, "mean_difference": 0.0717, "mean_absolute_difference_as_percent_of_the_mean_size": 2.9, "mean_absolute_difference_in_changes_between_members_as_percent_of_their_mean_size": 5.0}, "RPBE+D3(0) against r²SCAN+rVV10": {"on_each_member's_sign": {"agree": 12, "disagree": 0}, "on_each_pair's_order": {"agree": 64, "disagree": 0, "too_close_to_tell": 2}, "mean_difference": -0.0567, "mean_absolute_difference_as_percent_of_the_mean_size": 3.2, "mean_absolute_difference_in_changes_between_members_as_percent_of_their_mean_size": 6.8}}}]}